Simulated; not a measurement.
{"property": "core-level binding energies and their shifts (XPS)", "surface": "bare Si(100), with buckled dimers (p(2×2))", "species": "SiH3(NEt2) ((diethylamino)silane), after a reaction on the surface. It is split into SiH3 (bonded to the surface's Si) and C4H10N (bonded to the surface's Si). Within the adsorbate 1 Si–N bond opened.", "structure_from": "r²SCAN+rVV10 in our DFT code relaxed it, after a search with a learned potential. That search was for the whole adsorbate and met this product on the way, so other products may lie lower, and the barrier to it wasn't calculated. In that functional it lies at -2.64 eV from the clean slab and the free adsorbate.", "series": ["Core levels of the products of the adsorption of the monoaminosilanes on bare Si(100), with buckled dimers (p(2×2)), changing the amino group", "Core levels of the products of the adsorption of SiH3(NEt2) on Si(100), changing how the surface is ended"], "slab": "The slab was cut from the bulk crystal, with 7 atomic layers and an H-capped back. The lowest 2 layers and their H are held. Here its cell has 57 Si, 29 H, 4 C and N in all, on 1.18 nm², which makes 0.85 of the added species per nm². The p(2×2) buckling stands in for the real face's closely related c(4×2).", "definition": "A binding energy is the energy that takes one electron out of that atom's core shell, with the other electrons relaxed and the nuclei held, as in the main line of an X-ray photoelectron spectrum (XPS). It counts from the clean face's vacuum level, with the substrate's own lines held where they are on the clean face, as spectra are aligned in practice. A measured spectrum counts from the sample's Fermi level, and so lies several eV lower, so it's the distances between the lines here, the substrate's included, that compare with one. A shift is this line less the other, so that a positive one is a higher binding energy. Its initial-state part is the change in the depth of the shell's Kohn–Sham level without a hole, and its final-state part is the rest, which is negative where the hole is better screened. Satellites, multiplets and vibrations are left out.", "method": "Plane-wave PAW DFT in VASP 6.6.1, in r²SCAN, HSE06 and PBEsol, all on that one structure, with a cutoff of 450 eV, real-space projectors, Gaussian smearing of 0.05 eV, a shifted 2×2 mesh, and the Coulomb kernel cut off across the vacuum. The PAW files are Si_GW, H, C and N_GW. Each energy is the difference of two self-consistent total energies, with and without the hole (ΔSCF). The hole is spherical and has no spin, and the rest of the core is frozen. The runs have no spin. The electron leaves the slab. Our own classical correction turns the thin slab, with a hole in every cell, into a thick solid with one hole. It treats the hole as a charge in a layered dielectric (after Komsa and Pasquarello, Phys. Rev. Lett. 110, 095505, 2013), whose permittivity is the slab's own answer to a field in r²SCAN. With a hole the bands' fillings are held, with few or no empty bands, so VASP's warnings of too few bands and of their order are expected. The energy is minimised until a step gains under 3 meV, or for at most 16 steps (twice, if those still gain over 30), in PBEsol from the ground state's orbitals, and then in each other functional from the last one's. That aims at the state which grows out of the ground state, though where the hole pulls an empty level down, electrons can drift into it. HSE06 took one point of that mesh, plus r²SCAN's change from there to the whole mesh. Charges are Bader's, from critic2, and count the hole's own. They're only a rough guide to a shift, since a hole makes its atom's basin swell, and the border between two atoms of one element moves easily. So a species' gain of Bader electrons overstates what the hole draws from the slab, most of all where its atom is bonded to the surface. A bond here is a distance within about 0.4 Å of the sum of two covalent radii. For H that is 0.3 Å, so a line's fragment may be named without an H that bridges to the surface.", "scale": "The calculation gives only differences, so each functional is made to match one measured line of each element, which no shift depends on: Si 2p3/2 at 107.1 eV in SiH4 gas (our estimate from the 107.3 eV that Ozaki et al., 2016 give for Si 2p, which we take for the doublet's centre); N 1s at 405.52 eV in NH3 gas (as given by Jana and Herbert, 2023); C 1s at 290.84 eV in CH4 gas (as given by Wang and Chong, 2025).", "known_errors": "Our lab check was on bare and ended faces of Si, Ge, diamond and SiC, small organic molecules on Si and Ge, and bare III–V faces. r²SCAN missed 31 measured shifts between two lines of one element in one sample by 0.12 eV on average, or 25% of their mean size (HSE06 by 0.12 eV and PBEsol by 0.14 eV), and by 0.6 at most, and had the right sign in 24 of the 25 of 0.2 eV or more. It missed 6 distances between lines of unlike elements by 0.17 eV on average, or 0.06% (HSE06 by 0.16 eV and PBEsol by 0.24 eV), and by 0.3 at most. In a change of those from one species or surface to another it missed by 0.23 eV, or 25% of the changes' mean size. That met our own marks. It had no case like this one, with such a species on this sort of substrate, so these values' errors may be larger. On the molecules by which we chose the PAW files, r²SCAN's shifts differed on average from those of all-electron PySCF, whose whole core relaxes, by 0.18 eV for Si (7%; 6 molecules; 0.11 eV in the final-state part alone), 0.04 eV for N (1%; 8 molecules; 0.02 eV in the final-state part alone) and 0.05 eV for C (1%; 10 molecules; 0.03 eV in the final-state part alone). In tests on a few insulators and semiconductors, a line moved by 0.03 eV on average and 0.16 at most with the holes twice as far apart, at the same coverage (21 holes, in PBEsol); by 0.03 eV on average and 0.10 at most with a thicker slab (9 holes, in PBEsol); by 0.01 eV on average and 0.08 at most with a finer k-mesh (15 holes, in PBEsol); by 0.03 eV on average and 0.13 at most with a cutoff of 600 eV and exact projectors (9 holes, in r²SCAN). No shift of a surface species from a free molecule was checked against measurements, and such a one also has the error of the face's vacuum level. The lines are for this coverage, and include the field of the species in the other cells. In three PBEsol tests outside metals, a quarter of the coverage moved a line by 0.14 to 0.37 eV, or 14 to 27% of the species' change to the vacuum level. A line also depends on its structure: bonds 0.02 Å shorter moved one molecule's Hf 4f by 0.22 eV.", "substrate": {"about": "Its own lines are of a hole on one atom near the clean slab's middle, which is only 4 Å under its outermost atoms, moved by their initial-state shifts to the mean of that element's atoms there.", "binding_energy_eV": {"Si 2p3/2": {"r²SCAN": 104.24, "HSE06": 104.29, "PBEsol": 104.34}}, "standard_deviation_of_those_atoms'_levels_in_r²SCAN_eV": {"Si": 0.17}, "electronic_permittivity_in_the_slab's_middle_in_r²SCAN": 12.6, "change_of_the_vacuum_level_from_the_clean_face's_in_r²SCAN_eV": -0.51}, "lines": [{"line": "Si 2p3/2", "atom": "Si1", "which_is": "Si in SiH3, bonded to 3 H, and to Si of the surface", "atoms_like_it_with_itself": 1, "bond_lengths_ang": {"H": [1.49, 1.49, 1.49], "surface Si": [2.34]}, "height_over_the_clean_face's_outermost_heavy_atom_ang": 2.0, "binding_energy_eV": {"r²SCAN": 104.97, "HSE06": 104.97, "PBEsol": 104.94}, "shifts": [{"from": "the substrate's own line", "eV": {"r²SCAN": 0.72, "HSE06": 0.67, "PBEsol": 0.6}, "initial-state_part_in_r²SCAN_eV": -0.39, "final-state_part_in_r²SCAN_eV": 1.11}, {"from": "free SiH3(NEt2)'s Si bonded to 3 H and N", "eV": {"r²SCAN": -1.58, "HSE06": -1.6, "PBEsol": -1.57}, "initial-state_part_in_r²SCAN_eV": 0.6, "final-state_part_in_r²SCAN_eV": -2.18}], "in_r²SCAN": {"bader_charge_without_and_with_the_hole_e": [1.94, 0.84], "species'_gain_of_bader_electrons_with_the_hole": 0.86, "correction_for_the_hole's_images_already_included_eV": 2.73}}, {"line": "N 1s", "atom": "N2", "which_is": "N in C4H10N, bonded to 2 C, and to Si of the surface", "atoms_like_it_with_itself": 1, "bond_lengths_ang": {"C": [1.46, 1.46], "surface Si": [1.72]}, "height_over_the_clean_face's_outermost_heavy_atom_ang": 1.3, "binding_energy_eV": {"r²SCAN": 402.97, "HSE06": 402.94, "PBEsol": 403.06}, "shifts": [{"from": "free SiH3(NEt2)'s N bonded to 2 C and Si", "eV": {"r²SCAN": -0.99, "HSE06": -1.04, "PBEsol": -1.07}, "initial-state_part_in_r²SCAN_eV": 1.0, "final-state_part_in_r²SCAN_eV": -1.99}], "in_r²SCAN": {"bader_charge_without_and_with_the_hole_e": [-1.58, -1.36], "species'_gain_of_bader_electrons_with_the_hole": 0.18, "correction_for_the_hole's_images_already_included_eV": 2.71}}, {"line": "C 1s", "atom": "C3", "which_is": "C in C4H10N, bonded to 2 H, N and C", "atoms_like_it_with_itself": 2, "bond_lengths_ang": {"H": [1.1, 1.1], "N": [1.46], "C": [1.52]}, "height_over_the_clean_face's_outermost_heavy_atom_ang": 1.8, "binding_energy_eV": {"r²SCAN": 290.56, "HSE06": 290.57, "PBEsol": 290.5}, "shifts": [{"from": "free SiH3(NEt2)'s C bonded to 2 H, N and C", "eV": {"r²SCAN": -0.83, "HSE06": -0.85, "PBEsol": -0.92}, "initial-state_part_in_r²SCAN_eV": 0.8, "final-state_part_in_r²SCAN_eV": -1.63}], "in_r²SCAN": {"bader_charge_without_and_with_the_hole_e": [0.48, -0.73], "species'_gain_of_bader_electrons_with_the_hole": 0.14, "correction_for_the_hole's_images_already_included_eV": 2.82}}, {"line": "C 1s", "atom": "C4", "which_is": "C in C4H10N, bonded to 3 H and C", "atoms_like_it_with_itself": 2, "bond_lengths_ang": {"H": [1.09, 1.09, 1.09], "C": [1.52]}, "height_over_the_clean_face's_outermost_heavy_atom_ang": 2.7, "binding_energy_eV": {"r²SCAN": 289.62, "HSE06": 289.61, "PBEsol": 289.57}, "shifts": [{"from": "free SiH3(NEt2)'s C bonded to 3 H and C", "eV": {"r²SCAN": -0.86, "HSE06": -0.89, "PBEsol": -0.94}, "initial-state_part_in_r²SCAN_eV": 0.61, "final-state_part_in_r²SCAN_eV": -1.47}], "in_r²SCAN": {"bader_charge_without_and_with_the_hole_e": [0.06, -1.1], "species'_gain_of_bader_electrons_with_the_hole": 0.16, "range_of_the_like_atoms'_initial-state_shifts_from_this_one_eV": [0.0, 0.07], "correction_for_the_hole's_images_already_included_eV": 2.98}}, {"line": "Si 2p3/2", "atom": "Si5", "which_is": "surface Si bonded to 3 Si, and to N of the species", "atoms_like_it_with_itself": 1, "bond_lengths_ang": {"Si": [2.36, 2.38, 2.42], "species N": [1.72]}, "height_over_the_clean_face's_outermost_heavy_atom_ang": -0.2, "binding_energy_eV": {"r²SCAN": 104.85, "HSE06": 104.92, "PBEsol": 104.87}, "shifts": [{"from": "the substrate's own line", "eV": {"r²SCAN": 0.61, "HSE06": 0.62, "PBEsol": 0.53}, "initial-state_part_in_r²SCAN_eV": 0.33, "final-state_part_in_r²SCAN_eV": 0.28}], "in_r²SCAN": {"bader_charge_without_and_with_the_hole_e": [0.98, -0.21], "correction_for_the_hole's_images_already_included_eV": 2.46}}, {"line": "Si 2p3/2", "atom": "Si6", "which_is": "surface Si bonded to 3 Si, and to Si of the species", "atoms_like_it_with_itself": 1, "bond_lengths_ang": {"Si": [2.36, 2.37, 2.42], "species Si": [2.34]}, "height_over_the_clean_face's_outermost_heavy_atom_ang": -0.3, "binding_energy_eV": {"r²SCAN": 104.06, "HSE06": 104.12, "PBEsol": 104.19}, "shifts": [{"from": "the substrate's own line", "eV": {"r²SCAN": -0.19, "HSE06": -0.18, "PBEsol": -0.15}, "initial-state_part_in_r²SCAN_eV": -0.3, "final-state_part_in_r²SCAN_eV": 0.11}], "in_r²SCAN": {"bader_charge_without_and_with_the_hole_e": [-0.06, -1.49], "correction_for_the_hole's_images_already_included_eV": 2.47}}], "agreement_of_the_functionals": {"shifts_whose_sign_they_agree_on": 7, "shifts_whose_sign_they_disagree_on": 0, "their_mean_span": "0.07 eV, or 9% of the shifts' mean size"}, "clean_face's_top_atoms'_binding_energies_in_r²SCAN_eV": ["Si bonded to 3 Si, 0.0 Å deep: 103.74", "Si bonded to 4 Si, 1.5 Å deep: 104.27", "Si bonded to 3 Si, 0.7 Å deep: 104.46"], "structure": {"about": "In Å, with z along the outward normal. The atoms with lines are numbered, and the rest of the species and the slab's nearest atoms follow.", "cell_ang": [[10.872, 0.0, 0.0], [0.0, 10.872, 0.0], [0.0, 0.0, 23.0]], "atoms": ["Si1 0.00 0.00 0.00", "N2 2.77 -2.82 -0.65", "C3 4.13 -2.63 -0.16", "C4 4.28 -1.41 0.73", "Si5 2.21 -2.29 -2.19", "Si6 0.47 -0.60 -2.21", "H -0.76 1.28 0.04", "H -0.80 -1.06 0.67", "H 1.27 0.18 0.76", "C 2.07 -5.04 0.25", "C 1.85 -3.53 0.24", "H 1.36 -5.53 0.92", "H 3.08 -5.30 0.59", "H 1.94 -5.46 -0.75", "H 0.82 -3.31 -0.07", "H 1.94 -3.13 1.25", "H 4.81 -2.56 -1.01", "H 4.43 -3.53 0.39", "H 3.62 -1.46 1.60", "H 5.31 -1.32 1.09", "H 4.02 -0.50 0.18", "Si -1.32 -1.58 -3.40", "Si 3.97 -1.41 -3.48", "Si 1.46 1.19 -3.41", "Si 1.29 -4.07 -3.47", "Si 4.72 0.65 -2.68", "Si -0.76 -4.84 -2.69", "Si -0.04 -2.79 -4.95", "Si 2.66 -0.10 -4.96", "Si 3.11 2.17 -1.98", "Si -3.95 -4.18 -3.40"]}, "run_times": ["the ground state of a slab in VASP, in PBEsol and then r²SCAN, with its answer to a field (91 atoms): 481 s on 16 vCPUs (AMD EPYC).", "the ground state of a slab in VASP, in PBEsol and then r²SCAN and then HSE06 (91 atoms): 504 s on 16 vCPUs (AMD EPYC).", "a core hole of a slab in VASP, in PBEsol and then r²SCAN, 6 runs (91 atoms): 201 to 283 s each on 16 vCPUs (AMD EPYC, Intel Xeon).", "a core hole of a slab in VASP, in PBEsol and then r²SCAN and then HSE06, 6 runs (91 atoms): 299 to 388 s each on 16 vCPUs (AMD EPYC)."]}